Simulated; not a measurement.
{"formula": "CeFeCl6", "space_group": "C2/m", "property": "refractive index and optical absorption", "method": {"name": "r²SCAN+U+rVV10 by independent particles, moved to HSE06's gap, without excitons, local fields, phonons or spin–orbit coupling", "program": "dft", "known_error": "We have no test on magnets, and in our tests on 54 other crystals with direct gaps over 1.2 eV, it missed the refractive index measured below the gap by 3% on average."}, "notes": ["The onsets share the error of HSE06's gap. In our tests on 44 magnetic insulators of 3d metals, HSE06 missed the measured gap, mostly an edge of absorption, by 0.7 eV on average, and was usually too wide.", "The remaining notes are on the crystal's structure and ground state.", "In our tests on five chlorides and bromides, the gap in r²SCAN with a U was up to 1.5 eV too narrow.", "r²SCAN+U+rVV10 can choose the wrong magnetic order, or give one to a crystal that really has none."], "structure": {"cell": {"a": 6.3, "b": 10.965, "c": 6.291, "beta": 107.92}, "sites": [["Ce", "2a", 0, 0, 0], ["Fe", "2d", 0, 0.5, 0.5], ["Cl", "4i", 0.255, 0, 0.7381], ["Cl", "8j", 0.233, 0.3391, 0.7393]], "relaxed_in": "r²SCAN+U+rVV10 (U = 2.5 eV on Fe)", "starting_structure": "a calculated one from the Alexandria database"}, "values": {"refractive_index_at_long_wavelengths": 2.07, "electronic_permittivity": 4.27, "refractive_index_at_589_nm": 1.65, "refractive_index_at_589_nm_by_polarisation": {"at 53° from c": 0.05, "along b": 2.2, "at 35° from a": 2.27}, "birefringence_at_long_wavelengths": 0.24, "birefringence_at_589_nm": 2.217, "abbe_number": null, "onset_of_direct_absorption_at_1_per_μm_eV": 1.81, "onset_above_band_gap_eV": 0.21, "onset_of_direct_absorption_at_10_per_μm_eV": 1.98, "direct_absorption_at_589_nm_per_μm": 1.3, "efficiency_of_an_ideal_solar_cell_0.5_μm_thick_by_direct_absorption_percent": 22.0}, "ground_state": {"method": "r²SCAN+U+rVV10", "program": "dft", "energy_above_hull_meV_per_atom": 75, "magnetic_order": "antiferromagnetic"}, "notes_on_the_results": {"notes": ["Every transition is moved up by 0.85 eV, which makes the least direct gap 1.63 eV, as in HSE06. The band gap in HSE06 is 1.60 eV, and without phonons nothing is absorbed between the two.", "The transition across r²SCAN+U+rVV10's least direct gap is forbidden or nearly so: its Kane energy 2|p|²/m is under 0.01 eV. No transition at that point up to 3.0 eV higher has a mean Kane energy of 1 eV.", "Some polarisation reaches 1 per μm at 1.80 eV, and at 2.54 eV all of them do, a spread of 0.73 eV. The first polarisation lies at 51° from c and the last at 35° from a, 89° apart. In between, the strongest absorption falls back to 0.60 per μm, at 2.20 eV.", "Up to 9 eV, the mean ε₂, smoothed by 0.1 eV, has 5 peaks, of which the lowest in energy and the most prominent are 2.4 at 2.0 eV, 2.8 at 3.1 eV, 2.1 at 5.5 eV and 4.0 at 7.1 eV.", "Light of 589 nm lies above the direct gap, so the index there is the real part of a complex one, which we haven't tested and which can change fast with the wavelength. The mean index doesn't rise from 656 nm to 486, where it is 2.38 and 2.29, so it has no Abbe number.", "Sunlight (AM1.5G) offers 25.4 mA/cm² above the band gap of 1.60 eV, of which a film 500 nm thick on a mirror, with no reflection at its front, absorbs 18.4. With only the radiative loss of a perfect absorber with that gap, a film's efficiency would be 22.0%. That is as uncertain as the absorption near the edge.", "The shift exceeds the gap that it corrects, so the strength of the absorption near the edge is uncertain. Where that absorption is strong, the index is uncertain too, even at long wavelengths. In a magnet one shift for all transitions is crude, and those within an ion's own shell, which colour many such crystals, are missing. Local fields would lower the index and the absorption most for light polarised perpendicular to its layers. In our tests on four layered semiconductors, that index less the one within the layers was 0.2 to 0.6 too high, so a large birefringence may be half the real one, and a small one many times too small or of the wrong sign. r²SCAN+U+rVV10 misplaces the f levels of Ce, so the transitions from or to them are unreliable."]}, "run_times": {"this_property": ["HSE06 single point with band energies (16 atoms, 18 k-points, bands at 8 k-points, spin-polarised): 7.8 min on 16 vCPUs (Intel Xeon).", "r²SCAN+U+rVV10 single point with independent-particle optics, 2 runs (16 atoms, 96 k-points, spin-polarised): 59 s (1 k-point for the optics, 59 empty bands) and 15 min (109 empty bands, k·p interpolation between the k-points) on 16 vCPUs.", "Together these used 6.3 vCPU-hours."]}}